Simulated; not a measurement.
{"formula": "AgAsSe2", "space_group": "R-3", "property": "spin–orbit splittings at the band edges", "method": {"name": "r²SCAN with spin–orbit coupling", "program": "dft", "known_error": "In our tests on 11 semiconductors with no atom heavier than tellurium, r²SCAN's split-off energies were typically 5% under the measured ones (in Carrier and Wei, arXiv:cond-mat/0403409), while its gaps are usually too narrow, and its spin splittings have had only one test against measurement (Sakano et al., arXiv:1205.3005)."}, "notes": ["The bands, and so the gap, were made self-consistent with spin–orbit coupling, with no atom moved.", "The crystal has an inversion, which with time reversal keeps every level twofold, so no band's spins are split.", "Coordinates of k are in the reciprocal axes of the conventional cell.", "The remaining notes are on the crystal's structure and ground state.", "r²SCAN+rVV10 puts Cu's and Ag's filled d levels too high, so such a compound's gap is typically 0.6 to 1.1 eV too narrow, and can close."], "values": {"r²SCAN_gap_without_the_coupling_eV": 1.14, "r²SCAN_gap_with_the_coupling_eV": 1.11, "valence_top_at": "near k = (0.13, 0.81, 0.19)", "conduction_bottom_at": "near k = (0.99, 0.01, 0.07)", "valence_spin_splitting_meV": 0, "valence_spin_splitting_coefficient_α_eV_Å": 0, "conduction_spin_splitting_meV": 0, "conduction_spin_splitting_coefficient_α_eV_Å": 0}, "measured": ["Measured on AgAsSe2 (rocksalt (B1), Fm-3m): band gap 0.9 eV."], "structure": {"cell": {"a": 14.504, "c": 9.435}, "sites": [["Ag", "18f", -0.0002, 0.4159, 0.3249], ["As", "18f", 0.0458, 0.1638, 0.3093], ["Se", "18f", 0.0199, 0.4394, 0.829], ["Se", "18f", 0.0441, 0.1625, 0.8199]], "relaxed_in": "r²SCAN+rVV10", "starting_structure": "a calculated one from the Alexandria database"}, "ground_state": {"method": "r²SCAN+rVV10", "program": "dft", "energy_above_hull_meV_per_atom": 0, "magnetic_order": "none"}, "notes_on_the_results": {"notes": ["Without the coupling, neither edge is a threefold level that lies clear of the other bands, so no split-off energy is given."]}, "run_times": {"this_property": ["r²SCAN single point (24 atoms, 3×3×3 k-mesh): 18 s on 4 vCPUs (Intel Xeon).", "r²SCAN single point (24 atoms, 80 k-points): 17 s on 16 vCPUs (Intel Xeon).", "r²SCAN single point with band energies, 4 runs (24 atoms, 3×3×3 k-mesh): from 17 s (bands at 48 k-points) to 37 s (bands at 58 k-points) on 16 vCPUs (Intel Xeon), summing to 1.8 min.", "r²SCAN+SOC single point with band energies (24 atoms, 3×3×3 k-mesh, with a search for the band edges over many further k-points): 63 s on 16 vCPUs (Intel Xeon).", "Together these used 51 vCPU-minutes."]}}